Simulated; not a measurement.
{"formula": "CsEuCl3", "space_group": "Pm-3m", "property": "refractive index and optical absorption", "method": {"name": "r²SCAN+rVV10 by independent particles, moved to HSE06's gap, without excitons, local fields, phonons or spin–orbit coupling", "program": "dft", "known_error": "We have no test on magnets, and in our tests on 54 other crystals with direct gaps over 1.2 eV, it missed the refractive index measured below the gap by 3% on average."}, "notes": ["The onsets share the error of HSE06's gap. In our tests on three rock-salt chalcogenides of divalent europium, HSE06's gap was 1 to 1.5 eV narrower than the measured one, and we have no test on its other compounds.", "The remaining notes are on the crystal's structure and ground state.", "A real form can lie above another if it is made at high pressure or temperature. DFT can also misrank two forms, as r²SCAN puts rutile above anatase, and hcp Co above bcc.", "r²SCAN can make the volume of a compound of divalent Eu 5% too small.", "r²SCAN puts europium's filled 4f states too high, so the real gap may be much wider than r²SCAN's.", "r²SCAN+rVV10 can choose the wrong magnetic order, or give one to a crystal that really has none."], "caution": "Some of these results are doubtful; see the notes after them.", "values": {"refractive_index_at_long_wavelengths": 1.66, "electronic_permittivity": 2.75, "refractive_index_at_589_nm": 1.7, "abbe_number": 17, "onset_of_direct_absorption_at_1_per_μm_eV": 3.12, "onset_above_band_gap_eV": 0.19, "onset_of_direct_absorption_at_10_per_μm_eV": 3.41, "direct_absorption_at_589_nm_per_μm": 0, "efficiency_of_an_ideal_solar_cell_0.5_μm_thick_by_direct_absorption_percent": 3.3}, "structure": {"cell": {"a": 5.58}, "sites": [["Cs", "1a", 0, 0, 0], ["Eu", "1b", 0.5, 0.5, 0.5], ["Cl", "3c", 0, 0.5, 0.5]], "relaxed_in": "r²SCAN+rVV10", "starting_structure": "a calculated one from the Materials Project"}, "ground_state": {"method": "r²SCAN+rVV10", "program": "dft", "energy_above_hull_meV_per_atom": 17, "magnetic_order": "ferromagnetic"}, "notes_on_the_results": {"notes": ["Every transition is moved up by 1.92 eV, which makes the least direct gap 2.93 eV, as in HSE06. That is also its band gap.", "The transition across r²SCAN+rVV10's least direct gap, at Γ, is weak: its Kane energy 2|p|²/m is 0.04 eV, as a mean over polarisations. That is summed over the 3 transitions within about 0.03 eV of the lowest. The first transition at that point whose mean Kane energy is 1 eV or more lies 2.37 eV higher.", "Up to 10 eV, the mean ε₂, smoothed, has peaks of 0.92 at 3.5 eV, 0.67 at 4.6 eV, 0.48 at 5.5 eV and 4.7 at 9.6 eV.", "Sunlight (AM1.5G) offers 2.3 mA/cm² above the band gap of 2.93 eV, of which a film 500 nm thick on a mirror, with no reflection at its front, absorbs 1.4. With only the radiative loss of a perfect absorber with that gap, a film's efficiency would be 3.3%. That is as uncertain as the absorption near the edge.", "The shift exceeds the gap that it corrects, so the strength of the absorption near the edge is uncertain. Where that absorption is strong, the index is uncertain too, even at long wavelengths. In a magnet one shift for all transitions is crude, and those within an ion's own shell, which colour many such crystals, are missing. r²SCAN+rVV10 misplaces the f levels of Eu, so the transitions from or to them are unreliable.", "The remaining notes are on the crystal's structure and ground state.", "Another structure of this formula, one from the Materials Project in space group Pnma, lies 13 meV per atom below the crystal."]}, "run_times": {"this_property": ["HSE06 single point with band energies (5 atoms, 54 k-points, bands at 2 k-points, spin-polarised): 17 s on 16 vCPUs (AMD EPYC).", "r²SCAN+rVV10 single point with independent-particle optics, 2 runs (5 atoms, 256 k-points, spin-polarised): 27 s (1 k-point for the optics, 22 empty bands) and 2.0 min (43 empty bands) on 4 vCPUs (AMD EPYC).", "Together these used 15 vCPU-minutes."]}}